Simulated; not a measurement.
{"formula": "Ba3BiO", "space_group": "Pm-3m", "property": "electron–phonon coupling and superconductivity", "method": {"name": "Harmonic phonons and their coupling to the electrons by linear response in r²SCAN, without spin–orbit coupling, and then the isotropic Eliashberg equations, with an assumed μ* of 0.13, the conventional value (arXiv:cond-mat/9604124), which we take at the phonons' root mean square energy", "program": "dft", "known_error": "In our tests on 39 superconductors it gave 0.3 to 5.5 times the measured transition temperature, and typically 1.3 times, on 20 its λ was typically 1.5 times the value inferred from experiment, and a few metals that hardly superconduct, or don't, got transitions of up to 12 K."}, "notes": ["The mesh of phonons stands for a supercell 16 Å wide. The electrons' smearing of 0.4 eV, with which the phonons were calculated, can hide a weak charge-density wave. For the sums over the Fermi surface, the phonons and their coupling were interpolated onto a much denser mesh.", "Spin–orbit coupling is left out, which may matter with Bi.", "A transition temperature of zero means that none was found down to 0.1 K.", "Our own script gets the gap at 0 K, which is Δ and not 2Δ, from the isotropic transition by Mitrović's fit, the coherence length from that gap, and the penetration depth from λ and the plasma energy, as means over directions for a crystal without defects."], "caution": "Some of these results are doubtful; see the notes after them.", "structure": {"cell": {"a": 5.412}, "sites": [["Ba", "3c", 0, 0.5, 0.5], ["Bi", "1a", 0, 0, 0], ["O", "1b", 0.5, 0.5, 0.5]], "relaxed_in": "r²SCAN+rVV10", "starting_structure": "a calculated one from the Alexandria database"}, "values": {"electron_phonon_coupling_lambda": 0.4, "lambda_by_the_element_that_moves": {"Ba": 0.28, "Bi": 0.08, "O": 0.05}, "three_lowest_branches_share_of_lambda_percent": 16, "most_strongly_coupled_share_of_the_zone_that_gives_half_of_lambda_percent": 39, "superconducting_temperature_K": 0.19, "superconducting_temperature_at_other_mu_star_K": {"0.10": 0.44, "0.16": 0}, "superconducting_temperature_anisotropic_K": 0.21, "superconducting_temperature_by_mcmillans_formula_K": 0.22, "superconducting_temperature_by_allen_and_dynes_formula_K": 0.22, "superconducting_gap_meV": 0.029, "london_penetration_depth_nm": 69, "coherence_length_nm": 2600, "sommerfeld_coefficient_with_phonon_enhancement_mJ_per_K2_per_mol_of_formula_units": 9.4, "states_of_both_spins_at_fermi_level_per_eV_per_atom": 0.57, "plasma_energy_eV": 3.4, "root_mean_square_fermi_speed_1e6_m_per_s": 0.5, "coupling_weighted_logarithmic_mean_phonon_energy_meV": 9.6, "coupling_weighted_root_mean_square_phonon_energy_meV": 13, "lambda_times_mean_square_phonon_energy_meV2": 69, "phonon_energy_below_which_half_of_lambda_lies_meV": 8.8, "highest_phonon_energy_meV": 35}, "ground_state": {"method": "r²SCAN+rVV10", "program": "dft", "energy_above_hull_meV_per_atom": 25, "magnetic_order": "none"}, "notes_on_the_results": {"notes": ["The values aren't for the structure given, but for the one to which it relaxes again in r²SCAN without dispersion forces, where its volume is 2.0% larger.", "The density of states is averaged over much less than 0.1 eV, and a mean over that range differs from it.", "The anisotropic transition temperature is from equations that let the gap vary over the Fermi surface, and follow the density of states away from the Fermi level. At a quarter of that temperature, the middle 90% of the states at the Fermi level have gaps of 0.027 to 0.039 meV, a spread of 37% of their mean. With a transition under 1 K, that spread is unsure, and isn't among the values.", "With an eighth of the points on the mesh for the Fermi surface, λ comes out 1% higher, and the transition within 0.1 K. The full mesh's density of states is within 3% of the converged one. The phonons' own mesh wasn't refined. The phonons were calculated directly at none of the wavevectors that would double the primitive cell, so an instability there could be missed."]}, "run_times": {"this_property": ["r²SCAN single point, 2 runs (5 atoms): 4 s (54 k-points) and 4 s (9×9×9 k-mesh) on 4 vCPUs (AMD EPYC 9R45).", "r²SCAN relaxation (5 atoms, 256 k-points, 4 steps): 12 s on 4 vCPUs (Intel Xeon Platinum 8488C).", "r²SCAN DFPT electron–phonon coupling with its ground state, Boltzmann resistivity and Eliashberg equations (5 atoms, 6×6×6 k-mesh, 3×3×3 q-mesh, 18×18×18 fine k- and q-mesh): 6.3 min on 16 vCPUs (AMD EPYC).", "Together these used 1.7 vCPU-hours."]}}